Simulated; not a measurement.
{"formula": "InGa2Al2", "space_group": "C2/m", "property": "relaxed structure and formation energy", "method": {"name": "r²SCAN", "program": "dft", "known_error": "On alloys and other crystals with few anions or none in our tests, it missed measured formation enthalpies by 0.05 eV per atom and volumes by 1.5% on average. Its competing phases and elements may have used any of our builds. Put on one zero, their energies agreed within 0.13 meV per atom in nine of ten, but about one magnetic run in fifty ended in another state."}, "notes": ["The hull is built from a list of measured and predicted phases of these elements, in the same method. Most of those were relaxed by a learned potential and then loosely by DFT, which in a few left the potential's cell as it was.", "The states at the Fermi level are averaged over about 0.1 eV.", "The formation energy is relative to tetragonal In, α-Ga and fcc Al.", "Our list of phases has no other structure of this formula, so none was compared."], "structure": {"cell": {"a": 5.783, "b": 6.331, "c": 6.145, "beta": 117.33}, "sites": [["In", "2a", 0, 0, 0], ["Ga", "4i", 0.4318, 0, 0.7773], ["Al", "4h", 0, 0.2204, 0.5]], "relaxed_in": "r²SCAN", "before_relaxation": {"source": "a calculated one from the Alexandria database", "space_group": "C2/m", "cell": {"a": 6.246, "b": 5.888, "c": 6.355, "beta": 118.09}, "sites": [["In", "2a", 0, 0, 0], ["Ga", "4i", 0.385, 0, 0.778], ["Al", "4h", 0, 0.25, 0.5]]}}, "values": {"formation_energy_eV_per_atom": 0.067, "energy_above_hull_meV_per_atom": 67, "cohesive_energy_eV_per_atom": 2.98, "band_gap_eV": 0.0, "states_at_fermi_level_per_eV_per_atom": 0.32, "unenhanced_sommerfeld_coefficient_mJ_per_K2_per_mol_of_atoms": 0.76, "density_g_per_cm3": 5.12, "volume_Å3_per_atom": 19.99, "magnetic_order": "none", "dimensions_of_bonding": 3, "is_polar": false, "nearest_neighbours_Å": {"Ga–Ga": 2.48, "Ga–Al": 2.61, "In–Ga": 2.92}, "neighbours": {"In": "8 Ga (2 at 2.92, 2 at 3.35 and 4 at 3.40 Å, the nearest two 180° apart) and 4 Al at 3.37 Å", "Ga": "1 Ga at 2.48 Å, 4 Al (2 at 2.61 and 2 at 2.68 Å) and 4 In (1 at 2.92, 1 at 3.35 and 2 at 3.40 Å)", "Al": "4 Ga (2 at 2.61 and 2 at 2.68 Å), 3 Al (1 at 2.79 and 2 at 2.92 Å) and 2 In at 3.37 Å"}, "lowest_mixture_of_other_formulas": [{"formula": "Al", "share_of_atoms": 0.4}, {"formula": "Ga", "share_of_atoms": 0.4}, {"formula": "In", "share_of_atoms": 0.2}], "energy_above_that_mixture_meV_per_atom": 67}, "notes_on_the_results": {"notes": ["DFT reaches this structure both by itself and after a learned potential has taken the relaxation's first steps. No distortion of lower symmetry was looked for, except any that an order of spins or orbitals brings, so the crystal may be unstable against one.", "No moments survive from a start with parallel spins."]}, "run_times": {"relaxation_and_ground_state": ["The learned potential PET-MAD, first guess at the structure, which DFT may not use (5 atoms): 11 s on 4 vCPUs (AMD EPYC).", "r²SCAN single point, 5 runs (5 atoms): from 8 s (360 k-points, light settings) to 24 s (1,024 k-points) on 4 vCPUs (AMD EPYC), summing to 68 s.", "r²SCAN relaxation, 4 runs (5 atoms): from 9 s (360 k-points, 6 steps) to 21 s (1,024 k-points, 7 steps) on 16 vCPUs (AMD EPYC), summing to 55 s.", "r²SCAN relaxation, 2 runs (5 atoms, 144 k-points): 11 s (9 steps) and 12 s (7 steps) on 4 vCPUs (AMD EPYC).", "r²SCAN single point with band energies (5 atoms, 567 k-points, bands at 698 k-points): 9 s on 16 vCPUs (AMD EPYC).", "Together these used 24 vCPU-minutes."]}}